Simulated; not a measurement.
{"property": "binding of a point defect to a dislocation", "host": "Si", "host_structure": "diamond-cubic", "dislocation": "perfect 60° dislocation", "burgers_vector": "1/2⟨110⟩, 3.85 Å long", "line": "⟨110⟩", "glide_plane": "{111}", "form": "glide set, with a 5/7 ring and its core atoms paired along the line (rings as seen along the line)", "defect": "interstitial Fe", "series": ["Interstitials at the perfect 60° dislocation (glide set) in Si, by defect", "Interstitial Fe at the dislocations of Si, by dislocation", "Interstitial Fe at the perfect 60° dislocation (glide set) in diamond-cubic elements, by host"], "definition": "The defect's energy in the perfect crystal less that at its best place found at the core, each over the same cell without it, so that a positive value means attraction. The defect is defined by the atoms added and removed, and may take any shape. The main value has the Fermi level at the middle of each method's own gap, and on each side the charge that HSE06 makes stable there, among those found. The cores' own bands keep their filling.", "cell": "A periodic cell of 576 atoms, 15.4 Å long along the line, has two straight dislocations of opposite sign. Each lies 18 Å from the nearest other, and the cell was strained to cancel its mean stress, except along the line. They were begun undissociated, and the cell is too small for widely split partials. One dislocation takes the defect.", "method": "Plane-wave PAW DFT in our DFT code, at 0 K, with no vibrations or spin–orbit coupling. Every run has a cutoff of 330 eV (the middle of its fade, and below the program's default for many elements) and Gaussian smearing of 0.01 eV. r²SCAN relaxed the structures, at its own lattice. The values in HSE06 and a dielectric-dependent r²SCAN hybrid (8.5% exact exchange, which is 1/ε∞ in r²SCAN) are single points on those. Each supercell's energy follows our DFT code's search for lower electronic states, magnetic ones included. The reference is a perfect supercell of 576 atoms with the same length along the line. Forces are under 0.02 eV/Å, at the k-point (¼, ¼, ¼). Charged cells have Kumagai and Oba's correction, with r²SCAN's static permittivity (a mean of 11.7), and the two cells are aligned by the potential at the atoms farthest from the cores. A charge counts only where our own test finds its carriers bound to the defect, and not spread through the cell or along a core. A carrier that only a hybrid's own relaxation would trap is missed.", "search": "At the core the learned potential PET-OMat made 96 relaxations, from unlike hollows and other places and from random leaps. At each charge of the main search another learned potential relaxed 76 starts. In 72 more in all, the interstitial had changed places with a near atom. DFT relaxed 14 structures: the lowest of those, and at other charges its own lowest, and some for their likeness to the crystal's best. The perfect crystal was searched likewise, with 5 in DFT.", "known_errors": "This kind of calculation missed its small check against measurements. In Si, r²SCAN binds neutral O 44% and neutral B 90% more strongly than measured, and neutral Au 53% more weakly, though measurements average over sites. A weaker check of sites, mostly against images of nitride alloys, passed with 9 of 10: in eight cases in GaN, AlN and diamond (four from one experiment) r²SCAN puts the solute on the observed side of the core, as its size alone would, and in GaN it picks the dislocation that gathers more Al, but not the one that gathers more Mg. Binding energies in other hosts, and the charge levels, are unchecked. In 15 repeats, a cell with 1.8 times the atoms changed r²SCAN's binding by 0.025 eV (3%) on average, and by up to 0.08 eV (20%) for a charged dopant in GaAs. In 5, a longer line changed it by 0.016 eV (1%) on average. In 29 random cases, two searches from different seeds, one twice as wide and neither with exchanges of atoms, gave main values within 0.05 eV in 25. For a vacancy and an interstitial in SiC they differed by 0.6 and 0.7 eV (19 and 66%). In 6 cases the energy at some charge differed by over 0.1 eV, so the other charges and the levels are less sure. On 67 bindings in 14 semiconductors, r²SCAN in VASP differed by 0.024 eV (2%) on average, and at most by 0.18 eV (43%), for Cu in InP. That leaves out five in which VASP ended in another spin state, and those in which it gave no value. In 58 tests of r²SCAN, PBEsol and RPBE on small cells, these settings gave forces within 0.5% of those at 600 eV with the default cores.", "doubts": ["Some of these results are doubtful; see the notes after them."], "charge": {"at_the_core": 1, "in_the_perfect_crystal": 1}, "binding_energy_eV": {"r²SCAN": 0.36, "HSE06": 0.28, "dielectric-dependent r²SCAN hybrid": 0.32}, "agreement": "All find attraction. They span 0.08 eV, or 25% of their mean size.", "by_charge": {"+2": {"r²SCAN at the core": "not calculated", "r²SCAN in the perfect crystal": "leaves holes in a band"}, "+1": {"r²SCAN at the core": "9 Si at 2.33–2.89 Å, 3.0 μB", "r²SCAN in the perfect crystal": "10 Si at 2.41–2.80 Å, 3.0 μB", "binding_eV": {"r²SCAN": 0.36, "HSE06": 0.28}}, "0": {"r²SCAN at the core": "8 Si at 2.29–2.72 Å, 2.0 μB", "r²SCAN in the perfect crystal": "10 Si at 2.39–2.73 Å, 2.0 μB", "binding_eV": {"r²SCAN": 0.3, "HSE06": 0.27}}}, "charge_levels": {"about": "Transitions between the charges that count, in eV above the perfect crystal's valence edge, so with no shallow, hydrogen-like ones. HSE06 has only the charges that r²SCAN makes stable, or nearly so, in or near its gap, at the core or in the crystal. The core's are given only within the window in which the clean core stays neutral, as judged by the clean array's bands and by opening a bond to trap two carriers.", "r²SCAN": {"crystal's_gap": 0.77, "in_the_perfect_crystal": {"+1/0": 0.15}, "window": [0.21, 0.34], "at_the_core": "none found", "binding_eV_with_the_Fermi_level_at_the_window's_ends": [0.3, 0.3]}, "HSE06": {"crystal's_gap": 1.15, "in_the_perfect_crystal": {"+1/0": 0.75}, "window": [0.23, 0.73], "at_the_core": "none found", "binding_eV_with_the_Fermi_level_at_the_window's_ends": [0.28, 0.28]}}, "by_place": {"about": "r²SCAN's binding at each unlike place that it relaxed, with the charge 0 there and in the perfect crystal.", "columns": ["x from the core's middle (Å)", "y", "the clean site's volume (% over the crystal's)", "nearest atoms", "binding (eV)"], "rows": [[3.7, 0.7, 1.0, "8 Si at 2.29–2.72 Å", 0.3], [-1.0, 4.9, -4.3, "10 Si at 2.32–2.82 Å", 0.19], [3.2, 1.9, -4.1, "9 Si at 2.28–2.84 Å", 0.12], [-3.3, -2.2, 3.6, "8 Si at 2.27–2.77 Å", 0.09], [3.7, -1.1, 0.6, "7 Si at 2.32–2.68 Å", 0.04], [1.4, -0.1, -0.6, "6 Si at 2.12–2.54 Å, with 0 μB, for 2 in the crystal", -0.16]]}, "structures_in_r²SCAN": {"about": "Of the main states. Atoms are given in Å from the guest, with z along the line, and at the core y normal to {111}. The crystal's nearest neighbours are 2.36 Å apart. An interstitial's clean site is the six nearest atoms of the clean cell. A Löwdin charge depends on its basis, and suits only a comparison of the two places.", "clean_core": {"period_ang": 7.7, "in_7.70_ang_of_line": {"rings_of_3_4_5_or_7_atoms": {"5": 5, "7": 6}, "atoms_without_their_four_usual_neighbours": {}}, "shortest_and_longest_bonds_ang": {"Si–Si": [2.28, 2.54]}, "least_and_greatest_bond_angle_deg": [91, 138]}, "at_the_core": {"ang_from_the_core's_middle": 4.0, "side": "the extra half-plane's (compressed)", "clean_site's_Voronoi_volume_percent_over_the_crystal's": -0.6, "electron's_potential_energy_at_the_clean_site_over_the_far_atoms'_eV": 0.06, "nearest_atoms": "9 Si at 2.33–2.89 Å", "host_atoms_that_moved_over_0.3_bonds": 0, "Lowdin_charge_e": 0.75, "moment_added_to_the_cell_muB": 3.0, "guest's_Hirshfeld_moment_muB": 2.44, "charge_correction_eV": 0.06, "atoms": ["Fe 0.00 0.00 0.00", "Si 0.98 -0.90 1.91", "Si 1.04 -0.91 -1.96", "Si -1.73 1.68 0.31", "Si -2.39 -0.62 -0.19", "Si 0.52 2.42 0.19", "Si 2.07 -1.74 -0.02", "Si 1.49 1.48 -1.74", "Si -1.45 -1.60 1.74", "Si -1.27 -1.64 -2.01", "Si 1.47 1.47 2.08", "Si -2.67 2.57 -1.58", "Si -1.66 1.65 -3.53"]}, "in_the_perfect_crystal": {"nearest_atoms": "10 Si at 2.41–2.80 Å", "host_atoms_that_moved_over_0.3_bonds": 0, "Lowdin_charge_e": 0.77, "moment_added_to_the_cell_muB": 3.0, "guest's_Hirshfeld_moment_muB": 2.46, "charge_correction_eV": 0.06, "atoms": ["Fe 0.00 0.00 0.00", "Si -0.09 -2.41 0.00", "Si -1.21 0.78 -1.94", "Si -1.20 0.78 1.95", "Si 2.29 0.83 0.00", "Si 2.18 -1.55 0.00", "Si 1.08 1.57 -1.91", "Si 1.08 1.57 1.91", "Si -1.19 -1.60 -1.95", "Si -1.19 -1.60 1.95", "Si -2.31 1.58 0.00"]}}, "notes_on_the_results": {"doubts": ["In r²SCAN the clean cell would itself take up charge at that Fermi level, so the neutral line isn't the true reference there."]}, "run_times": ["r²SCAN relaxation of the host alone in the dipole's cell, with a search for lower electronic states, in our DFT code (576 atoms): 521 s on 32 vCPUs (Intel Xeon).", "a search of a defect's sites and shapes, with the learned potential PET-OMat, 2 runs (576 atoms): 214 to 369 s each on 16 vCPUs (AMD EPYC, Intel Xeon).", "r²SCAN relaxation of the defect in the dipole's cell, with a search for lower electronic states, in our DFT code, 9 runs (577 atoms): 887 to 2,282 s each on 32 vCPUs (AMD EPYC, Intel Xeon).", "relaxations with a learned potential, and not DFT, 12 runs (577 atoms): 6 to 22 s each on one shared H100.", "HSE06 single point of the defect in the dipole's cell, with a search for lower electronic states, in our DFT code, 2 runs (577 atoms): 117 to 191 s each on one H100.", "HSE06 single point of the host alone in the dipole's cell, with a search for lower electronic states, in our DFT code (576 atoms): 46 s on one H200.", "r²SCAN relaxation of carriers that the clean core traps, in the dipole's cell, with a search for lower electronic states, in our DFT code, 2 runs (576 atoms): 480 to 506 s each on 32 vCPUs (AMD EPYC).", "dielectric-dependent r²SCAN hybrid single point of the defect in the dipole's cell, with a search for lower electronic states, in our DFT code, 2 runs (577 atoms): 150 to 182 s each on one H100.", "dielectric-dependent r²SCAN hybrid single point of the host alone in the dipole's cell, with a search for lower electronic states, in our DFT code (576 atoms): 60 s on one H200.", "r²SCAN relaxation of the host alone in the perfect supercell, with a search for lower electronic states, in our DFT code (576 atoms): 321 s on 32 vCPUs (AMD EPYC).", "r²SCAN relaxation of the defect in the perfect supercell, with a search for lower electronic states, in our DFT code, 5 runs (577 atoms): 716 to 1,216 s each on 32 vCPUs (AMD EPYC, Intel Xeon).", "HSE06 single point of the defect in the perfect supercell, with a search for lower electronic states, in our DFT code, 2 runs (577 atoms): 63 to 144 s each on one H200.", "HSE06 single point of the host alone in the perfect supercell, with a search for lower electronic states, in our DFT code (576 atoms): 47 s on one H100.", "dielectric-dependent r²SCAN hybrid single point of the defect in the perfect supercell, with a search for lower electronic states, in our DFT code (577 atoms): 138 s on one H200.", "dielectric-dependent r²SCAN hybrid single point of the host alone in the perfect supercell, with a search for lower electronic states, in our DFT code (576 atoms): 56 s on one H200.", "r²SCAN relaxation of the defect in the dipole's cell, with a search for lower electronic states, in our DFT code, 5 runs (577 atoms): 61 to 128 s each on one H100."]}